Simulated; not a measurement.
{"material": "amorphous SiO₂/largely crystalline HfO₂ with an oxide layer of 50% Be and 50% Ge", "family": "dipole layers between amorphous silica and largely crystalline hafnia", "design": {"dopant": "Be", "codopant": "Ge", "share": 50}, "added_cations_1e14_per_cm2": {"Be": 3.63, "Ge": 3.63}, "method": "Learned potentials made this structure. NEP89 quenched the two films, and PET-MAD relaxed them, and then, with every mass set to 25 u, melted the middle of the stack at 5000 K, held it at 3200 K for 4.5 ps, cooled it to 1400 K in 9 ps and then to 100 K, and relaxed it. r²SCAN at 500 eV (PAW, Γ point, dipole correction) then relaxed it for up to 12 steps, towards 0.12 eV/Å. Atoms tagged 0 stayed where the potentials put them, and those tagged 2 moved as one body. The undoped stacks' and crystalline oxides' values were calculated beforehand in the DFT code, with the same PAW files. A threshold shift is the vacuum step of a blank, which is the same stack with a layer of HfO₂, less this stack's.", "check_against_measurements": "This method missed its check: for six elements, differences between mean shifts were 0.32 V off, where 0.25 was allowed and predicting no change gives 0.44. That supports a large change's direction, and not its size. The other quantities are unchecked. No measured shift was compared for Be. No measured shift was compared for Ge.", "limits": "There is no silicon channel, gate metal or fixed charge, and the layer was put at the interface by hand. The potentials have no explicit long-range electrostatics. PET-MAD's energies favour large dipoles more than r²SCAN's do, so it probably exaggerates differences between layers. The slab's free faces can set its gap. The melt's height is fixed by an assumed volume for each oxide, which the added thickness mostly repeats.", "note": "This is one small glass. Its step scatters from glass to glass by 0.6 to 1.2 V, depending on the layer, so only the mean of many is a prediction. A state's shares are as the DFT code divides it among the atoms, and another division would give other shares.", "zero_of_the_shifts": "The blank only adds HfO₂ to HfO₂, which should shift nothing, yet its vacuum step lies 0.26 ± 0.05 V from that of the stack with no layer, for an unknown cause. So the zero of these shifts is unsure by about that much, and those from the blank were mostly more negative than the measured ones.", "threshold_shift_of_all_cells_V": {"mean": 0.158, "standard_error": 0.072, "cells": 126, "mean_from_the_stack_with_no_layer": 0.423}, "r2SCAN": {"vacuum_step_hafnia_less_silica_eV": -0.522, "slab_gap_eV": 2.982, "highest_filled_state_shares": {"O": 0.95, "Si": 0.01, "Hf": 0.02, "Ge": 0.0, "Be": 0.01}, "lowest_empty_state_shares": {"O": 0.48, "Si": 0.51, "Hf": 0.0, "Ge": 0.0, "Be": 0.0}, "threshold_shift_V": -1.168, "largest_force_left_eV_per_angstrom": 0.088, "dopants": {"Be": {"effective_coordination_number": 3.31, "oxygen_bond_angstrom": 1.59, "share_of_its_oxygens_on_Si": 0.67, "share_of_its_oxygens_on_Hf": 0.5}, "Ge": {"effective_coordination_number": 3.97, "oxygen_bond_angstrom": 1.756, "share_of_its_oxygens_on_Si": 0.33, "share_of_its_oxygens_on_Hf": 0.42}}, "Si_O_Si_bridges": 39, "oxygens_on_one_Si": 17, "O_O_bonds": 0}, "structure_from_the_learned_potentials": {"cell_angstrom": [10.5, 10.5, 28.0], "elements": "O O O O O O O O O Si O O Si Si O Si Si Si O O O O O O O Si O O O O O Si O O O O O O O O O O Si Si Si O Si O O O Si O O O Si Si O O Si Si Si O Si O Si Si O O Si O Si Si O Hf O O O O O O O Hf Hf O O O Hf Hf O Hf O O O Hf Hf O Hf O O O Hf O O O O O O Hf O O O O Hf O O Hf O Hf Hf O O O O Hf O Hf O O O O O Hf O Hf Hf O Hf Hf O Hf O Hf O O Ge O O O Ge Be Ge O Be O O O Ge Be O O Be O O O", "tags": "10010001001010111010110111011000110111100011001000000010111011111011000022212112122111212112221111111212121121222111112212211211122222122122212211111111111111111111", "positions_angstrom": [[2.401, 2.218, 10.307], [7.977, 2.748, 6.703], [0.426, 9.484, 7.285], [1.329, 0.346, 17.272], [2.584, 2.646, 5.575], [4.185, 0.449, 6.037], [9.515, 9.741, 5.098], [1.803, 5.79, 9.823], [2.039, 4.202, 7.602], [7.746, 1.691, 7.898], [1.228, 6.133, 12.563], [6.371, 1.012, 7.442], [2.263, 0.877, 9.385], [0.568, 9.525, 5.659], [6.964, 7.473, 17.455], [5.43, 5.426, 9.362], [2.3, 5.768, 11.406], [9.56, 9.828, 8.073], [6.339, 0.063, 10.158], [1.297, 8.131, 5.161], [8.405, 6.239, 9.935], [3.681, 0.14, 9.599], [8.597, 4.931, 5.461], [0.961, 0.134, 10.093], [7.543, 2.229, 9.398], [2.459, 2.744, 11.843], [0.085, 3.268, 6.073], [7.93, 4.426, 11.657], [5.931, 5.94, 10.756], [8.351, 9.051, 7.318], [9.152, 0.88, 7.903], [5.559, 10.349, 6.695], [6.416, 9.085, 15.808], [3.331, 5.491, 14.4], [2.138, 6.81, 7.337], [7.675, 0.747, 14.782], [9.512, 9.164, 9.51], [8.022, 8.721, 13.963], [2.887, 4.282, 11.653], [9.245, 4.48, 8.045], [2.243, 1.184, 7.728], [7.773, 6.522, 7.413], [7.579, 5.934, 11.296], [4.316, 8.161, 11.784], [9.147, 3.828, 6.537], [1.614, 5.299, 5.279], [7.247, 3.388, 12.733], [8.038, 7.598, 5.076], [1.598, 0.23, 5.326], [6.657, 4.666, 8.672], [1.607, 3.85, 6.083], [4.051, 5.562, 8.595], [10.165, 6.702, 6.441], [6.602, 9.758, 5.555], [7.404, 1.203, 10.67], [1.216, 6.734, 6.002], [3.566, 2.041, 12.828], [2.114, 8.086, 14.552], [5.053, 9.801, 9.487], [2.69, 1.112, 6.158], [5.881, 7.185, 16.286], [3.548, 6.744, 11.586], [10.054, 10.006, 10.784], [4.842, 8.416, 10.26], [7.866, 9.731, 15.256], [8.066, 5.465, 8.593], [6.812, 2.049, 11.894], [8.899, 0.661, 11.026], [8.619, 6.443, 6.04], [5.19, 9.317, 7.926], [2.451, 5.576, 8.35], [8.099, 9.102, 5.706], [5.545, 3.921, 21.107], [4.076, 7.422, 22.494], [2.78, 2.175, 22.869], [4.208, 5.847, 18.929], [5.222, 9.172, 22.92], [6.893, 5.449, 19.176], [10.013, 9.002, 12.016], [8.075, 3.923, 20.917], [4.403, 0.744, 17.627], [6.662, 5.672, 21.398], [1.411, 2.175, 21.394], [1.952, 2.21, 19.121], [9.911, 3.965, 17.229], [1.702, 7.512, 17.273], [1.412, 9.174, 21.392], [0.465, 5.708, 17.4], [10.473, 2.172, 22.921], [2.757, 0.296, 18.772], [6.183, 6.692, 14.733], [2.781, 9.176, 22.867], [2.779, 5.678, 22.868], [4.075, 0.422, 22.497], [8.392, 3.856, 18.684], [4.095, 9.205, 19.081], [3.027, 4.137, 18.868], [5.48, 5.556, 16.7], [9.462, 5.592, 19.042], [7.021, 0.52, 17.374], [5.62, 9.509, 17.722], [2.825, 7.424, 20.91], [1.579, 9.152, 19.242], [5.22, 5.671, 22.92], [1.125, 0.036, 13.691], [8.03, 5.674, 22.873], [7.026, 2.178, 19.281], [5.935, 2.256, 17.316], [0.295, 3.924, 21.108], [9.426, 9.177, 18.92], [0.296, 7.424, 21.107], [10.474, 9.173, 22.92], [9.326, 7.423, 22.5], [2.147, 2.228, 15.217], [9.635, 1.887, 18.529], [5.09, 4.864, 14.817], [3.16, 9.273, 12.149], [0.228, 9.005, 17.386], [4.074, 3.921, 22.498], [8.076, 0.423, 20.915], [9.668, 7.259, 17.234], [8.032, 2.175, 22.874], [8.077, 7.422, 20.915], [0.662, 2.393, 17.178], [1.673, 5.733, 19.221], [6.663, 2.174, 21.4], [6.875, 9.266, 19.309], [7.337, 3.554, 17.026], [1.936, 4.02, 17.225], [2.825, 0.424, 20.911], [5.547, 0.424, 21.107], [9.328, 0.422, 22.498], [0.297, 0.423, 21.103], [1.41, 5.675, 21.394], [3.085, 7.489, 18.719], [5.222, 2.172, 22.924], [6.663, 9.173, 21.397], [8.317, 0.411, 18.881], [5.549, 7.422, 21.106], [9.325, 3.923, 22.501], [8.031, 9.176, 22.872], [8.346, 7.262, 18.809], [2.823, 3.924, 20.913], [10.472, 5.674, 22.922], [2.584, 9.556, 13.763], [0.657, 5.761, 15.357], [5.904, 4.168, 13.195], [5.47, 8.211, 12.833], [0.856, 1.702, 14.098], [6.73, 7.715, 13.543], [3.733, 1.728, 14.567], [4.516, 7.901, 16.928], [5.528, 5.187, 18.302], [9.214, 9.678, 16.209], [7.842, 7.075, 12.358], [3.788, 10.487, 14.708], [1.797, 6.363, 14.254], [8.57, 1.946, 14.747], [10.116, 1.934, 15.292], [1.001, 2.606, 12.6], [8.851, 8.328, 12.724], [4.886, 2.739, 15.426], [8.262, 3.134, 13.905], [4.844, 3.563, 18.324]]}, "structure_after_r2SCAN": {"cell_angstrom": [10.5, 10.5, 28.0], "elements": "O O O O O O O O O Si O O Si Si O Si Si Si O O O O O O O Si O O O O O Si O O O O O O O O O O Si Si Si O Si O O O Si O O O Si Si O O Si Si Si O Si O Si Si O O Si O Si Si O Hf O O O O O O O Hf Hf O O O Hf Hf O Hf O O O Hf Hf O Hf O O O Hf O O O O O O Hf O O O O Hf O O Hf O Hf Hf O O O O Hf O Hf O O O O O Hf O Hf Hf O Hf Hf O Hf O Hf O O Ge O O O Ge Be Ge O Be O O O Ge Be O O Be O O O", "tags": "10010001001010111010110111011000110111100011001000000010111011111011000022212112122111212112221111111212121121222111112212211211122222122122212211111111111111111111", "positions_angstrom": [[2.355, 2.216, 10.275], [7.977, 2.748, 6.703], [0.426, 9.484, 7.285], [1.193, 0.278, 17.223], [2.584, 2.646, 5.575], [4.185, 0.449, 6.037], [9.515, 9.741, 5.098], [1.782, 5.789, 9.808], [2.039, 4.202, 7.602], [7.746, 1.691, 7.898], [1.169, 6.141, 12.52], [6.371, 1.012, 7.442], [2.244, 0.861, 9.383], [0.568, 9.525, 5.659], [6.812, 7.436, 17.414], [5.422, 5.41, 9.367], [2.263, 5.755, 11.395], [9.56, 9.828, 8.073], [6.333, 0.034, 10.146], [1.297, 8.131, 5.161], [8.408, 6.23, 9.94], [3.676, 0.149, 9.597], [8.597, 4.931, 5.461], [0.948, 0.106, 10.093], [7.534, 2.218, 9.397], [2.386, 2.725, 11.816], [0.085, 3.268, 6.073], [7.903, 4.399, 11.633], [5.934, 5.946, 10.748], [8.351, 9.051, 7.318], [9.152, 0.88, 7.903], [5.559, 10.349, 6.695], [6.282, 9.04, 15.754], [3.229, 5.444, 14.364], [2.138, 6.81, 7.337], [7.543, 0.74, 14.772], [9.502, 9.151, 9.502], [7.946, 8.718, 13.952], [2.815, 4.261, 11.643], [9.245, 4.48, 8.045], [2.243, 1.184, 7.728], [7.773, 6.522, 7.413], [7.569, 5.915, 11.294], [4.27, 8.133, 11.763], [9.147, 3.828, 6.537], [1.614, 5.299, 5.279], [7.207, 3.37, 12.709], [8.038, 7.598, 5.076], [1.598, 0.23, 5.326], [6.657, 4.666, 8.672], [1.607, 3.85, 6.083], [4.051, 5.562, 8.595], [10.165, 6.702, 6.441], [6.602, 9.758, 5.555], [7.387, 1.183, 10.662], [1.216, 6.734, 6.002], [3.496, 2.004, 12.78], [2.018, 8.047, 14.522], [5.034, 9.789, 9.489], [2.69, 1.112, 6.158], [5.746, 7.146, 16.227], [3.54, 6.695, 11.574], [10.032, 9.981, 10.788], [4.793, 8.4, 10.24], [7.733, 9.721, 15.244], [8.066, 5.465, 8.593], [6.778, 2.025, 11.876], [8.884, 0.647, 11.014], [8.619, 6.443, 6.04], [5.19, 9.317, 7.926], [2.451, 5.576, 8.35], [8.099, 9.102, 5.706], [5.408, 3.854, 21.052], [3.938, 7.355, 22.44], [2.642, 2.108, 22.815], [4.064, 5.793, 18.867], [5.085, 9.104, 22.865], [6.745, 5.388, 19.117], [9.958, 8.97, 12.01], [7.937, 3.856, 20.862], [4.257, 0.699, 17.588], [6.524, 5.604, 21.343], [1.274, 2.108, 21.34], [1.81, 2.148, 19.066], [9.772, 3.89, 17.177], [1.557, 7.445, 17.222], [1.275, 9.106, 21.338], [0.313, 5.645, 17.342], [10.336, 2.104, 22.866], [2.617, 0.234, 18.72], [6.088, 6.654, 14.681], [2.643, 9.109, 22.812], [2.641, 5.61, 22.814], [3.938, 0.354, 22.442], [8.251, 3.79, 18.627], [3.952, 9.142, 19.026], [2.885, 4.079, 18.814], [5.358, 5.513, 16.643], [9.313, 5.53, 18.972], [6.87, 0.447, 17.329], [5.472, 9.451, 17.677], [2.688, 7.356, 20.855], [1.441, 9.085, 19.186], [5.083, 5.604, 22.865], [1.055, 0.005, 13.616], [7.892, 5.607, 22.819], [6.874, 2.11, 19.221], [5.799, 2.194, 17.287], [0.158, 3.857, 21.053], [9.293, 9.116, 18.892], [0.159, 7.357, 21.052], [10.336, 9.106, 22.865], [9.189, 7.356, 22.445], [2.065, 2.179, 15.162], [9.49, 1.822, 18.496], [4.995, 4.82, 14.769], [3.084, 9.215, 12.114], [0.096, 8.942, 17.363], [3.937, 3.854, 22.443], [7.938, 0.356, 20.861], [9.523, 7.211, 17.183], [7.894, 2.108, 22.82], [7.939, 7.355, 20.861], [0.524, 2.328, 17.152], [1.528, 5.666, 19.162], [6.525, 2.106, 21.345], [6.735, 9.205, 19.259], [7.203, 3.484, 16.966], [1.797, 3.951, 17.17], [2.688, 0.356, 20.856], [5.41, 0.356, 21.053], [9.19, 0.355, 22.444], [0.159, 0.356, 21.049], [1.273, 5.608, 21.339], [2.942, 7.427, 18.664], [5.084, 2.105, 22.87], [6.526, 9.106, 21.342], [8.178, 0.336, 18.828], [5.412, 7.355, 21.052], [9.188, 3.855, 22.447], [7.894, 9.108, 22.818], [8.199, 7.204, 18.757], [2.685, 3.856, 20.859], [10.335, 5.606, 22.868], [2.497, 9.505, 13.723], [0.529, 5.719, 15.297], [5.858, 4.139, 13.162], [5.433, 8.224, 12.797], [0.77, 1.663, 14.051], [6.668, 7.701, 13.533], [3.649, 1.678, 14.516], [4.371, 7.852, 16.856], [5.382, 5.133, 18.246], [9.06, 9.666, 16.222], [7.815, 7.047, 12.367], [3.698, 10.437, 14.662], [1.699, 6.325, 14.227], [8.48, 1.911, 14.727], [10.023, 1.858, 15.244], [0.924, 2.573, 12.558], [8.795, 8.307, 12.734], [4.794, 2.696, 15.373], [8.224, 3.106, 13.874], [4.704, 3.522, 18.264]]}, "run_times": ["melt and quench of 2 cells with the learned potential PET-MAD, 64 runs (164 atoms): 3,076 to 6,267 s each on 4 vCPUs (AMD EPYC).", "r²SCAN relaxation, 128 runs (164 atoms): 103 to 547 s each on 16 vCPUs (AMD EPYC, Intel Xeon).", "HSE06 single point, 4 runs (164 atoms): 415 to 1,285 s each on 16 vCPUs (AMD EPYC, Intel Xeon)."]}